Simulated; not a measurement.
{"formula": "ZnMn2Se4", "space_group": "Fd-3m", "property": "band gap", "method": {"name": "HSE06, without phonons or spin–orbit coupling", "program": "dft", "known_error": "In our tests HSE06 and r²SCAN disagreed on which magnets are half-metals, as on Co₂MnSi and Co₂FeSi, and we have no test of one spin's gap against measurement."}, "notes": ["HSE06 exaggerates a metal's splitting of the spins, and can make a half-metal of one that really has no such gap, or no moments.", "The calculation keeps the crystal's symmetry, so it could miss a gap that needs orbitals or charges to order, or atoms to pair.", "The remaining notes are on the crystal's structure and ground state.", "Without a U, r²SCAN can turn an insulating sulfide or selenide with moments into a metal, as r²SCAN did GaV₄S₈ in our tests, though most such metals had no gap in HSE06 either.", "r²SCAN can give a metal moments that are too large, or that the real one lacks, and can choose the wrong order."], "caution": "The crystal's structure or ground state is in some doubt; see the notes after the results.", "values": {"band_gap_eV": 0.0, "gap_of_one_spin_eV": 1.67}, "structure": {"origin_choice": 2, "cell": {"a": 10.656}, "sites": [["Zn", "8a", 0.125, 0.125, 0.125], ["Mn", "16d", 0.5, 0.5, 0.5], ["Se", "32e", 0.2578, 0.2578, 0.2578]], "relaxed_in": "r²SCAN", "starting_structure": "a calculated one from the Materials Project"}, "ground_state": {"method": "r²SCAN", "program": "dft", "energy_above_hull_meV_per_atom": 33, "band_gap_eV": 0.0, "magnetic_order": "ferromagnetic"}, "notes_on_the_results": {"notes": ["It is a half-metal in HSE06: the minority spin has a gap of 1.67 eV, with the Fermi level about 0.7 eV above the gap's lower edge.", "In r²SCAN it is a half-metal too.", "The remaining notes are on the crystal's structure and ground state.", "The Mn ions lie on a symmetry axis and, by a rough count from the net moment, may have their d level partly filled, and no run started from a Jahn–Teller distortion that alternates from ion to ion. So r²SCAN could have missed a gap that needs such a distortion, or an order of the orbitals or charges."]}, "run_times": {"this_property": ["HSE06 single point with band energies (14 atoms, 4×4×4 k-mesh, bands at 2 k-points, spin-polarised): 3.9 min on 16 vCPUs (AMD EPYC).", "HSE06 single point with band energies (14 atoms, 4×4×4 k-mesh, bands at 2 k-points, spin-polarised): 1.9 min on 32 vCPUs (AMD EPYC).", "PBEsol+U single point, 2 runs (14 atoms, 2×2×2 k-mesh, spin-polarised): 7 s each on 4 vCPUs (AMD EPYC).", "PBEsol+U search for the lowest filling of the orbitals (14 atoms, 2×2×2 k-mesh, spin-polarised, light settings): 6 s on 4 vCPUs (AMD EPYC).", "Together these used 2.0 vCPU-hours."]}}